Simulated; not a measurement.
{"capacitor": "A film of polar (Pca2₁) Hf₀.₅Zr₀.₅O₂ (001), 8 cation planes thick, at the polar bulk's lattice, between W(110) electrodes, with 1/2 H added for each outermost cation at the top face", "model": "It's a periodic stack at 0 K, which starts as one domain with abrupt, coherent interfaces, though the search may move their outermost anions. One slab of the electrode joins the film's top to the next image's bottom, which shorts the capacitor. The cell's area is 79.2 Å², each plane has 6 of the film's cations, and the electrodes are strained onto it. The alloy is one ordered arrangement, with the same composition in every layer, so its gap can differ from a random alloy's. Unless a change is named, the film starts stoichiometric, with each face ending in half of a plane of O, one for each outermost cation. Polarisation is counted from the cubic fluorite's, with every O kept between its two planes of cations.", "method": "Plane-wave PAW DFT in VASP 6.6.1 at 520 eV, with 2 irreducible k-points, Gaussian smearing of 0.15 eV and no spin. For each face the learned potential PET-MAD proposed structures, from a basin-hopping search of the registry and the outermost atoms' places, at one orientation of the electrode. Where it found several low ones, they were ranked by three DFT steps each, in a film of 6 cation planes whose middle was held as in the bulk. The whole stack's atoms and its third cell vector were then relaxed in r²SCAN+rVV10, with PET-MAD proposing the steps. Every other method is a single point on that structure. A barrier is the distance from the Fermi level to the film's band edge, extrapolated to its outermost cations along the straight line of the electrostatic potential at its middle's atoms, whose slope is the field. In a polar (001) fluorite that line is fitted with a tail from each face, which falls to 31% a plane, so its field is the one that the middle would have without the faces' distortions. r²SCAN+rVV10's edges are those of a crystal that repeats the film's middle, on a Γ-centred mesh and without spin–orbit coupling. Each other method's edges are those, moved by its difference from r²SCAN+rVV10 in the bulk. r²SCAN+rVV10, PBEsol, LDA and RPBE, whose gaps are too small, are each self-consistent in the whole stack, as is TASK, whose gap is wider. The values with HSE06's edges keep r²SCAN+rVV10's potential and Fermi level in the stack. The polarisation is the Berry phase of the crystal that repeats the middle, and the displacement field adds the electrons' response to the film's field, by PBEsol's optical permittivity. A layer's offset is null where it lacks a fifth or more of the bulk's anions. A contact is a pair within 1.2 times the sum of its covalent radii, and isn't a bond where anions lie between two metals.", "known_errors": "These ideal interfaces miss our marks against measured ones, which are rough, oxidised and full of defects. Our 52 barriers with HSE06's edges are a mean of 0.6 eV (28%) off, counting three that we couldn't calculate as wholly wrong, and their changes between electrodes 0.47 eV (94%), with 71% of signs right. In GaN the Fermi level always came out too near the valence band, by up to 1.2 eV. In our own tests, HSE06 in the whole stack differed from its edges alone by a mean of 0.15 eV, and by up to 0.7 (25%). An electrode twice as thick moved two stacks' barriers by up to 0.07 eV (3%), and Quantum ESPRESSO matched VASP's PBEsol barriers to a mean of 0.01 eV (under 1%). The barriers' changes on switching also miss our mark. Eight are a mean of 0.7 eV (130%) from measured ones, which is worse than guessing no change. SrRuO₃'s screening length on BaTiO₃ is 2.1 and 3.4 times two measured ones. An electrode twice as thick moved two stacks' changes by 0.05 eV (14 and 10%). The four built-in voltages that we checked against measurements were a mean of 1.3 V (about 190%) off, and two had the wrong sign. These energies have no measured values to be checked against. Faces of nearly the same energy can have very different barriers, and the search can miss a lower one. Between HfO₂, Hf₀.₅Zr₀.₅O₂ and ZrO₂ on one electrode, beyond the usual shift between those films, 30% of the barriers differed by over 0.25 eV (14% of their mean), and the worst by 2.5 eV, which can reverse the change on switching. So such a difference may come from the face that was found, and not from the film or electrode.", "numerical_checks": {"polarised_upwards": "The relaxation took 7 DFT points, and left a largest force of 0.020 eV/Å. With the faces' tails fitted, r²SCAN+rVV10's voltage across the film, as the top's barrier less the bottom's, is 0.32 V, where a plain line gives 0.15. A single point with spin ended with no moment over 0.05 µB. A finer k-mesh moves PBEsol's barriers by up to 0.009 eV (0.2% of its gap), and the voltage across the film from 0.294 to 0.288 V (by 2%).", "polarised_downwards": "The relaxation took 9 DFT points, and left a largest force of 0.042 eV/Å. With the faces' tails fitted, r²SCAN+rVV10's voltage across the film, as the top's barrier less the bottom's, is -0.27 V, where a plain line gives -0.07. A single point with spin ended with no moment over 0.05 µB. A finer k-mesh moves PBEsol's barriers by up to 0.018 eV (0.4% of its gap), and the voltage across the film from -0.251 to -0.243 V (by 3%)."}, "the_film's_bulk": {"lattice": "stress-free", "atoms_in_its_cell": 12, "that_cell's_r²SCAN+rVV10_edges_A": [5.245, 5.035, 5.057], "angles_deg": [90.0, 90.0, 90.0], "gaps_eV": {"r²SCAN+rVV10": 4.59, "PBEsol": 4.03, "LDA": 3.97, "RPBE": 4.14, "TASK": 5.33, "HSE06": 5.75}, "the_polar_phase's_r²SCAN+rVV10_polarisation_across_the_film_uC_per_cm2": 54.7, "its_PBEsol_optical_permittivity": 5.22}, "the_electrodes": {"crystal": "bcc W", "face": "W(110)", "r²SCAN+rVV10_bulk_a_b_c_A": [3.153, 3.153, 3.153], "principal_strains_to_fit_the_film_percent": [2.1, 0.3], "atomic_planes": 5, "atoms_in_its_first_plane": {"W": 11}}, "on_switching": {"about": "Each polarity has its own lowest interfaces, so these include any change in their bonding or registry, which a real electrode may not follow. The effective screening length is ε₀ times the barrier's change over the displacement field's, and is negative where that bonding outweighs the imperfect screening.", "the_bottom_electrode": {"electron_barrier_with_the_polarisation_pointing_away_less_towards_it_eV": {"r²SCAN+rVV10": -0.49, "PBEsol": -0.44, "LDA": -0.44, "RPBE": -0.47, "TASK": -0.53, "the_methods_agree_in_sign": "yes", "PBEsol_on_a_finer_k-mesh": -0.44}, "r²SCAN+rVV10_effective_screening_length_A": -0.038}, "the_top_electrode": {"electron_barrier_with_the_polarisation_pointing_away_less_towards_it_eV": {"r²SCAN+rVV10": -0.09, "PBEsol": -0.11, "LDA": -0.1, "RPBE": -0.1, "TASK": -0.1, "the_methods_agree_in_sign": "yes", "PBEsol_on_a_finer_k-mesh": -0.09}, "r²SCAN+rVV10_effective_screening_length_A": -0.007}, "built-in_voltage_as_the_top's_electron_barrier_less_the_bottom's_interpolated_to_no_displacement_field_V": {"r²SCAN+rVV10": 0.02, "PBEsol": 0.02, "LDA": 0.02, "RPBE": 0.02, "TASK": 0.03, "the_methods_agree_in_sign": "too close to tell"}, "mean_of_the_two_electron_barriers_upwards_less_downwards_eV": {"r²SCAN+rVV10": -0.2, "PBEsol": -0.17, "LDA": -0.17, "RPBE": -0.18, "TASK": -0.21, "the_methods_agree_in_sign": "yes"}, "energy_polarised_upwards_less_downwards_J_per_m2": {"r²SCAN+rVV10": -0.13, "PBEsol": -0.12, "LDA": -0.13, "RPBE": -0.11, "the_methods_agree_in_sign": "yes", "PBEsol_on_a_finer_k-mesh": -0.13}, "r²SCAN+rVV10_voltage_on_the_top_electrode_that_would_make_both_equally_stable_to_first_order_V": 0.11}, "what_the_change_does": {"about": "These are against the same capacitor with no change. The changed face was searched afresh, so they include any change in its reconstruction or registry, which can outweigh a small change's own effect. The H comes from H₂ at 0 K, with no zero-point energy or correction of the molecule's binding.", "without_the_change": "It stays polar, with 107% of the bulk's polarisation across its middle.", "polarised_upwards": {"outcome": "It stays polar, with 105% of the bulk's polarisation across its middle.", "shift_of_the_top's_electron_barrier_eV": {"r²SCAN+rVV10": -0.18, "PBEsol": -0.14, "LDA": -0.14, "RPBE": -0.15, "TASK": -0.18, "the_methods_agree_in_sign": "yes"}, "energy_of_the_change_eV_for_each_atom_added": {"r²SCAN+rVV10": -0.67, "PBEsol": -0.68, "LDA": -0.82, "RPBE": -0.39, "the_methods_agree_in_sign": "yes", "PBEsol_on_a_finer_k-mesh": -0.71}}, "polarised_downwards": {"outcome": "It stays polar, with 104% of the bulk's polarisation across its middle.", "shift_of_the_top's_electron_barrier_eV": {"r²SCAN+rVV10": 0.21, "PBEsol": 0.2, "LDA": 0.19, "RPBE": 0.2, "TASK": 0.23, "the_methods_agree_in_sign": "yes"}, "energy_of_the_change_eV_for_each_atom_added": {"r²SCAN+rVV10": -0.46, "PBEsol": -0.48, "LDA": -0.61, "RPBE": -0.2, "the_methods_agree_in_sign": "yes", "PBEsol_on_a_finer_k-mesh": -0.49}}}, "polarised_upwards": {"outcome": "It stays polar, with 105% of the bulk's polarisation across its middle.", "between_the_outermost_cation_planes_A": 17.62, "barriers_at_the_bottom_and_top_eV": {"HSE06's edges on r²SCAN+rVV10's line-up": {"for_electrons": [1.97, 2.28], "for_holes": [3.81, 3.49]}, "r²SCAN+rVV10": {"for_electrons": [1.55, 1.86], "for_holes": [3.07, 2.76]}, "PBEsol": {"for_electrons": [1.31, 1.61], "for_holes": [2.74, 2.44]}, "LDA": {"for_electrons": [1.25, 1.54], "for_holes": [2.75, 2.46]}, "RPBE": {"for_electrons": [1.36, 1.67], "for_holes": [2.8, 2.5]}, "TASK": {"for_electrons": [1.87, 2.22], "for_holes": [3.48, 3.13]}, "PBEsol_on_a_finer_k-mesh": {"for_electrons": [1.32, 1.61], "for_holes": [2.73, 2.44]}}, "upward_field_in_the_film_MV_per_cm": {"r²SCAN+rVV10": 1.8, "PBEsol": 1.7, "LDA": 1.7, "RPBE": 1.7, "TASK": 1.9}, "r²SCAN+rVV10_in_the_middle": {"upward_polarisation_of_its_structure_at_no_field_uC_per_cm2": 57.3, "upward_displacement_field_uC_per_cm2": 58.1, "strain_across_the_film_percent": -0.2}, "r²SCAN+rVV10_cation_planes_from_the_bottom": {"height_A": [0.0, 2.5, 5.04, 7.56, 10.09, 12.61, 15.13, 17.62], "cations'_offset_above_their_layer's_anions_A": [null, 0.29, 0.3, 0.3, 0.31, 0.31, 0.31, null], "that_offset_in_the_bulk_A": [0.29, 0.29, 0.29, 0.29, 0.29, 0.29, 0.29, 0.29], "states_at_the_Fermi_level_per_eV_and_cation": [0.1, 0.0058, 0.00029, 2.3e-05, 5.2e-05, 0.00048, 0.007, 0.17], "cations'_mean_Bader_charge_e": [2.45, 2.67, 2.67, 2.67, 2.67, 2.67, 2.66, 2.35]}, "r²SCAN+rVV10_interfaces": {"bottom": {"outermost_cations_to_the_electrode's_first_plane_A": 2.8, "that_plane's_buckling_A": 0.23, "outermost_non-metals'_heights_beyond_those_cations_A": {"O": [1.13, 1.2, 1.22, 1.38, 1.39, 1.49]}, "contacts_from_the_film_to_the_electrode": [{"pair": "O–W", "per_nm2": 18.9, "shortest_and_mean_A": [2.07, 2.18]}, {"pair": "Zr–W", "per_nm2": 13.9, "shortest_and_mean_A": [2.94, 3.41]}, {"pair": "Hf–W", "per_nm2": 15.1, "shortest_and_mean_A": [2.95, 3.52]}], "Bader_charge_of_the_electrode's_nearer_half_e_per_nm2": 3.21, "outermost_non-metals'_mean_Bader_charges_e": {"O": -1.25}, "search": "PET-MAD relaxed 192 structures, and DFT tried 4. In J/m² over the chosen one they had 0.00, 0.04, 0.20, 0.16 in r²SCAN+rVV10, roughly, and 0.00, 0.04, 0.13, 0.14 on PET-MAD."}, "top": {"outermost_cations_to_the_electrode's_first_plane_A": 2.61, "that_plane's_buckling_A": 0.3, "outermost_non-metals'_heights_beyond_those_cations_A": {"H": [0.96, 0.97, 1.39], "O": [0.34, 0.38, 0.49, 0.51, 0.56, 0.89]}, "contacts_from_the_film_to_the_electrode": [{"pair": "H–W", "per_nm2": 5.0, "shortest_and_mean_A": [1.77, 1.84]}, {"pair": "O–W", "per_nm2": 8.8, "shortest_and_mean_A": [2.03, 2.12]}, {"pair": "Zr–W", "per_nm2": 13.9, "shortest_and_mean_A": [2.82, 3.23]}, {"pair": "Hf–W", "per_nm2": 13.9, "shortest_and_mean_A": [2.87, 3.27]}], "Bader_charge_of_the_electrode's_nearer_half_e_per_nm2": 1.41, "outermost_non-metals'_mean_Bader_charges_e": {"H": -0.51, "O": -1.26}, "search": "PET-MAD relaxed 192 structures, and DFT tried 4. In J/m² over the chosen one they had 0.00, 0.08, 0.04, 0.16 in r²SCAN+rVV10, roughly, and 0.00, 0.07, 0.07, 0.18 on PET-MAD."}}, "r²SCAN+rVV10_structure": {"formula": "O96Hf24Zr24H3W55", "cell_A": [[5.245, 0.0, 0.0], [0.005, 15.105, 0.0], [2.548, 7.266, 31.814]], "only_these_atoms_are_printed": "those from 0.7 Å inside the outermost cations' planes to 3.7 Å outside", "atoms_x_y_z_A": "W 3.41 3.07 -2.92; W 0.64 4.58 -2.91; W 2.12 11.36 -2.91; W 3.89 0.50 -2.85; W 4.95 10.05 -2.85; W 1.53 14.25 -2.75; W 2.46 8.53 -2.75; W 0.97 1.79 -2.74; W 2.98 5.82 -2.72; W 0.03 7.14 -2.71; W 4.41 12.68 -2.69; O 1.36 9.99 -1.49; O 4.19 8.73 -1.39; O 3.35 14.21 -1.38; O 0.68 3.35 -1.22; O 3.28 4.24 -1.20; O 0.58 13.39 -1.13; Zr 2.43 12.67 -0.05; Hf 5.04 4.91 -0.04; Zr 2.41 2.61 -0.03; Hf 5.06 15.05 0.00; Zr 2.53 7.54 0.03; Hf 5.10 10.03 0.09; O 0.76 6.61 0.62; O 3.39 11.00 0.66; O 3.38 0.94 0.69; Zr 2.66 10.00 17.58; Hf 5.22 12.53 17.59; Hf 0.20 2.60 17.60; Hf 0.12 7.66 17.61; Zr 2.78 0.08 17.62; Zr 2.83 4.82 17.70; O 2.15 2.01 17.95; O 4.77 0.72 18.00; O 0.79 10.72 18.11; O 3.35 11.84 18.13; O 4.04 6.32 18.18; O 1.43 6.27 18.51; H 4.20 9.18 18.57; H 4.68 4.16 18.59; H 1.54 13.71 19.01; W 2.13 2.23 20.07; W 4.91 0.79 20.10; W 0.82 10.42 20.11; W 3.25 11.81 20.19; W 1.35 7.69 20.22; W 1.61 4.94 20.25; W 4.47 3.56 20.25; W 3.70 9.03 20.26; W 4.08 6.32 20.27; W 0.32 13.18 20.36; W 2.63 14.56 20.37"}}, "polarised_downwards": {"outcome": "It stays polar, with 104% of the bulk's polarisation across its middle.", "between_the_outermost_cation_planes_A": 17.63, "barriers_at_the_bottom_and_top_eV": {"HSE06's edges on r²SCAN+rVV10's line-up": {"for_electrons": [2.46, 2.19], "for_holes": [3.32, 3.58]}, "r²SCAN+rVV10": {"for_electrons": [2.04, 1.77], "for_holes": [2.58, 2.85]}, "PBEsol": {"for_electrons": [1.75, 1.5], "for_holes": [2.3, 2.55]}, "LDA": {"for_electrons": [1.69, 1.45], "for_holes": [2.31, 2.55]}, "RPBE": {"for_electrons": [1.83, 1.57], "for_holes": [2.34, 2.6]}, "TASK": {"for_electrons": [2.4, 2.12], "for_holes": [2.95, 3.23]}, "PBEsol_on_a_finer_k-mesh": {"for_electrons": [1.76, 1.52], "for_holes": [2.29, 2.53]}}, "upward_field_in_the_film_MV_per_cm": {"r²SCAN+rVV10": -1.5, "PBEsol": -1.4, "LDA": -1.4, "RPBE": -1.5, "TASK": -1.6}, "r²SCAN+rVV10_in_the_middle": {"upward_polarisation_of_its_structure_at_no_field_uC_per_cm2": -56.7, "upward_displacement_field_uC_per_cm2": -57.4, "strain_across_the_film_percent": -0.2}, "r²SCAN+rVV10_cation_planes_from_the_bottom": {"height_A": [0.0, 2.49, 5.0, 7.52, 10.05, 12.58, 15.11, 17.63], "cations'_offset_above_their_layer's_anions_A": [null, -0.31, -0.31, -0.3, -0.3, -0.3, -0.28, null], "that_offset_in_the_bulk_A": [-0.29, -0.29, -0.29, -0.29, -0.29, -0.29, -0.29, -0.29], "states_at_the_Fermi_level_per_eV_and_cation": [0.22, 0.0084, 0.00058, 4.5e-05, 1.7e-05, 0.00017, 0.0044, 0.083], "cations'_mean_Bader_charge_e": [2.29, 2.66, 2.67, 2.67, 2.67, 2.67, 2.67, 2.5]}, "r²SCAN+rVV10_interfaces": {"bottom": {"outermost_cations_to_the_electrode's_first_plane_A": 2.56, "that_plane's_buckling_A": 0.35, "outermost_non-metals'_heights_beyond_those_cations_A": {"O": [0.32, 0.36, 0.44, 0.47, 0.51, 0.91]}, "contacts_from_the_film_to_the_electrode": [{"pair": "O–W", "per_nm2": 8.8, "shortest_and_mean_A": [2.01, 2.09]}, {"pair": "Zr–W", "per_nm2": 15.1, "shortest_and_mean_A": [2.82, 3.26]}, {"pair": "Hf–W", "per_nm2": 15.1, "shortest_and_mean_A": [2.85, 3.31]}], "Bader_charge_of_the_electrode's_nearer_half_e_per_nm2": -0.07, "outermost_non-metals'_mean_Bader_charges_e": {"O": -1.26}, "search": "PET-MAD relaxed 192 structures, and DFT tried 4. In J/m² over the chosen one they had 0.00, 0.08, 0.11, 0.12 in r²SCAN+rVV10, roughly, and 0.00, 0.07, 0.09, 0.11 on PET-MAD."}, "top": {"outermost_cations_to_the_electrode's_first_plane_A": 2.84, "that_plane's_buckling_A": 0.28, "outermost_non-metals'_heights_beyond_those_cations_A": {"H": [1.18, 1.45, 1.7], "O": [1.17, 1.22, 1.22, 1.23, 1.39, 1.44]}, "contacts_from_the_film_to_the_electrode": [{"pair": "H–W", "per_nm2": 7.6, "shortest_and_mean_A": [1.8, 1.95]}, {"pair": "O–W", "per_nm2": 17.7, "shortest_and_mean_A": [2.07, 2.18]}, {"pair": "Hf–W", "per_nm2": 13.9, "shortest_and_mean_A": [2.87, 3.5]}, {"pair": "Zr–W", "per_nm2": 12.6, "shortest_and_mean_A": [3.04, 3.4]}], "Bader_charge_of_the_electrode's_nearer_half_e_per_nm2": 4.51, "outermost_non-metals'_mean_Bader_charges_e": {"H": -0.48, "O": -1.25}, "search": "PET-MAD relaxed 192 structures, and DFT tried 4. In J/m² over the chosen one they had 0.00, 0.09, 0.15, 0.22 in r²SCAN+rVV10, roughly, and 0.00, 0.05, 0.07, 0.12 on PET-MAD."}}, "r²SCAN+rVV10_structure": {"formula": "O96Hf24Zr24H3W55", "cell_A": [[5.245, 0.0, 0.0], [0.005, 15.105, 0.0], [-1.806, 6.88, 31.83]], "only_these_atoms_are_printed": "those from 0.7 Å inside the outermost cations' planes to 3.7 Å outside", "atoms_x_y_z_A": "W 4.96 6.93 -2.76; W 2.63 5.58 -2.74; W 1.57 11.06 -2.60; W 3.68 0.09 -2.59; W 0.77 1.45 -2.59; W 1.16 13.80 -2.57; W 3.90 12.41 -2.56; W 2.02 8.26 -2.48; W 4.50 9.72 -2.44; W 3.09 2.80 -2.41; W 0.33 4.29 -2.41; O 3.75 13.82 -0.91; O 1.11 13.90 -0.51; O 1.88 8.27 -0.47; O 4.46 9.40 -0.44; O 0.48 4.27 -0.36; O 3.10 3.01 -0.32; Zr 2.40 0.25 -0.08; Zr 2.54 10.14 0.00; Hf 5.06 2.39 0.00; Hf 5.11 12.46 0.02; Zr 2.47 4.94 0.02; Hf 5.21 7.57 0.04; O 4.47 3.47 16.95; O 1.86 9.12 16.97; Hf 0.12 0.07 17.57; Hf 0.17 10.16 17.61; Zr 2.72 2.44 17.62; Hf 0.19 5.13 17.64; Zr 2.84 7.43 17.65; Zr 2.83 12.58 17.67; O 4.66 11.80 18.79; H 3.44 14.22 18.80; O 4.50 6.66 18.84; O 1.89 5.82 18.85; O 1.62 0.96 18.85; O 1.87 11.02 19.02; O 4.35 1.53 19.07; H 1.11 3.42 19.07; H 0.77 8.32 19.33; W 0.80 12.54 20.31; W 2.13 4.26 20.38; W 3.65 10.97 20.40; W 4.17 8.29 20.42; W 0.40 0.06 20.43; W 5.04 2.95 20.47; W 2.74 1.49 20.50; W 1.30 9.63 20.51; W 3.19 13.83 20.54; W 1.79 7.02 20.57; W 4.52 5.56 20.60"}}, "run_times": ["r²SCAN+rVV10 relaxation of the film's bulk crystal in VASP (12 atoms): 974 s on 32 vCPUs (AMD EPYC).", "r²SCAN+rVV10, PBEsol, LDA, RPBE, TASK band edges of the film's bulk crystal in VASP (12 atoms): 110 s on 32 vCPUs (AMD EPYC).", "HSE06 band edges of the film's bulk crystal in VASP (12 atoms): 2,856 s on 32 vCPUs (AMD EPYC).", "r²SCAN+rVV10 Berry phases and PBEsol optical permittivity of the film's bulk crystal in VASP (12 atoms): 1,084 s on 32 vCPUs (AMD EPYC).", "r²SCAN+rVV10 relaxation of an electrode's bulk crystal in VASP (2 atoms): 181 s on 16 vCPUs (AMD EPYC).", "r²SCAN+rVV10 relaxation and single points of a molecule in VASP (2 atoms): 117 s on 16 vCPUs (AMD EPYC).", "search for an interface's structure with the learned potential PET-MAD, 4 runs (127 to 130 atoms): 578 to 1,010 s each on 32 vCPUs (AMD EPYC, Intel Xeon).", "first relaxation of a capacitor with the learned potential PET-MAD, 18 runs (163 to 202 atoms): 20 to 67 s each on 8 vCPUs (AMD EPYC, Intel Xeon).", "r²SCAN+rVV10 relaxation of a capacitor in VASP, with steps from PET-MAD, 18 runs (163 to 202 atoms): 1,349 to 5,982 s each on 32 vCPUs (AMD EPYC, Intel Xeon).", "r²SCAN+rVV10 single point of a capacitor in VASP, with Bader charges by critic2, 3 runs (199 to 202 atoms): 1,481 to 2,313 s each on 32 vCPUs (AMD EPYC, Intel Xeon).", "PBEsol, LDA, RPBE single points of a capacitor in VASP, 3 runs (199 to 202 atoms): 1,621 to 1,709 s each on 32 vCPUs (AMD EPYC, Intel Xeon).", "PBEsol single point of a capacitor in VASP, 3 runs (199 to 202 atoms): 1,266 to 2,415 s each on 32 vCPUs (AMD EPYC).", "r²SCAN+rVV10 single point of a capacitor with spin in VASP, 3 runs (199 to 202 atoms): 2,469 to 3,859 s each on 32 vCPUs (AMD EPYC, Intel Xeon).", "TASK single point of a capacitor in VASP, 3 runs (199 to 202 atoms): 848 to 2,053 s each on 32 vCPUs (AMD EPYC, Intel Xeon).", "r²SCAN+rVV10 band edges and Berry phase of a crystal that repeats the film's middle in VASP, 3 runs (12 atoms): 80 to 109 s each on 32 vCPUs (AMD EPYC).", "tighter r²SCAN+rVV10 single point of a capacitor with spin in VASP (199 atoms): 4,264 s on 32 vCPUs (AMD EPYC)."]}